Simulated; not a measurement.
{"formula": "BaNbO2N", "space_group": "P4/mmm", "property": "Bader charges", "method": {"name": "r²SCAN, with Bader's analysis of the density", "program": "our DFT code", "known_error": "In our tests on over 100 crystals, our DFT code's and VASP's mean charges of an element differed by 0.01 e in the median, and by about 0.3 e at most, in perchlorates, where our DFT code's match a calculation with all the electrons."}, "notes": ["A Bader charge is not an oxidation state: in a salt it's usually smaller, and in an alloy it also counts how the atoms share the space.", "Our own script averages the atoms' charges, and gives any maximum of the density on a bond between two like atoms of a non-metal or metalloid to those atoms."], "caution": "The crystal's structure or ground state is in some doubt; see the notes after the results.", "values": {"mean_charges_e": {"Ba": 1.54, "Nb": 2.66, "O": -1.32, "N": -1.57}, "mean_basin_volumes_Å3": {"Ba": 21.1, "Nb": 9.4, "O": 12.5, "N": 14.0}}, "structure": {"cell": {"a": 4.117, "c": 4.099}, "sites": [["Ba", "1a", 0, 0, 0], ["Nb", "1d", 0.5, 0.5, 0.5], ["O", "2e", 0, 0.5, 0.5], ["N", "1c", 0.5, 0.5, 0]], "relaxed_in": "r²SCAN", "starting_structure": "a calculated one from the Open Quantum Materials Database"}, "ground_state": {"method": "r²SCAN", "program": "our DFT code", "energy_above_hull_meV_per_atom": 88, "magnetic_order": "none"}, "notes_on_the_results": {"notes": ["The remaining notes are on the crystal's structure and ground state.", "The crystal's relaxation began in space group I4/mcm with 10 atoms in the primitive cell, and ended within 0.03 Å of the higher symmetry of space group P4/mmm.", "The crystal lies 88 meV per atom above another structure of this formula, one from our own calculations in space group Pmc2_1.", "In r²SCAN, a gap as narrow as this crystal's is often half the real one, or less."]}, "run_times": {"this_property": ["Our DFT code, r²SCAN single point with Bader charges (5 atoms, 588 k-points): 4 s on 4 vCPUs (AMD EPYC)."]}}